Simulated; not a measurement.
{"fragment": "Si2", "formula": "Si2", "face": "Rh(111)", "about": "Part of a survey of atoms and small clusters of C, B, Si and P, some with N or O, which a precursor or co-reactant might leave in the thermal atomic layer deposition of Rh on itself. The slab was cut from the crystal at rev-vdW-DF2's lattice (a = 3.811 Å), and is 6.6 Å thick, with its lowest 50% of atoms held. In rev-vdW-DF2's tests of this slab with Cl, CO and an adatom, a finer k-mesh than the energies' moved an energy of adsorption by up to 0.01 eV (0.6%), a wider cell (where the site was the same) by 0.04 eV (2.1%), and more held layers by 0.06 eV (3.0%), where the percentages are of those energies' mean size. The clean slab has no moment in rev-vdW-DF2, but r²SCAN+rVV10 has a magnetic state that is 3 meV an atom lower, which isn't used.", "method": "Plane-wave PAW DFT. rev-vdW-DF2 made the structures and vibrations, from starts that learned potentials proposed, and r²SCAN+rVV10, optB88-vdW and RPBE are single points on those structures. optB88-vdW is close kin to rev-vdW-DF2, so their agreement shows little, and RPBE has no dispersion, so it binds large fragments too weakly. A star marks what is adsorbed. Each fragment is alone in its cell on a clean face, where a film that grows is crowded and rough. Energies are electronic, with no zero-point energy unless they say so. The slab is Rh64, with its lowest 32 atoms held, in a cell of 1.01 nm² by 22.5 Å, with a dipole correction. Its k-mesh is 2×2 shifted for structures and 3×3 shifted for energies, which are extrapolated from a Gaussian smearing of 0.2 eV. Each energy had a search for lower electronic states. rev-vdW-DF2's also tested for a magnet, and the other methods have spin only where it found one. Free molecules and solids were relaxed in rev-vdW-DF2 too, in cells and meshes of their own, and each method has one cutoff for them and the slab. Atoms count as bonded within 1.22 times the sum of their covalent radii plus 0.1 Å, and hollows of different stacking aren't told apart. Wavenumbers are with the slab held still, so by the reduced mass the stretch of a bond to one of its atoms is too low, by up to about half where that atom is much the lighter.", "search": "The learned potential PET-MAD relaxed 40 starts, which were made by docking it at random sites. Another learned potential relaxed 48 more starts. DFT relaxed 3 of the proposed structures.", "known_errors": ["Against 9 binding energies of H, O and small molecules on Ru, Rh and Ir, derived from measurements, the mean absolute error was 0.33 eV (29% of the mean size) in rev-vdW-DF2, 0.49 (43%) in r²SCAN+rVV10, 0.33 (29%) in optB88-vdW and 0.29 (25%) in RPBE. In rev-vdW-DF2, all of them were too strong. RPBE's error is mostly that of NH₃ and two alkanes, which it binds too weakly or not at all. In rev-vdW-DF2, 7 differences between them of over 0.2 eV (0.61 on average) were 25% off, and 100% had the right sign. So rev-vdW-DF2 missed our pass mark (0.2 eV and 25%, with differences under 50% off and 85% right in sign). Trends between faces are barely tested. No measured case had a halogen, a precursor or a large ligand, or was on Mo or a compound.", "No measured case had B, Si, P, a bare cluster or a C–C scission, and the error in an energy of formation grows with each atom.", "A random 75 early fragments were searched again, about three times as hard and from another seed. In rev-vdW-DF2 that found a state over 0.1 eV lower (3% of a mean formation energy) in 6 of them, by at most 0.8 eV. The larger ones among them had had about 50 to 65 starts on PET-MAD, where later ones have 112."], "first_starts_that_became_something_else_on_PET-MAD": {"2 Si*": 40}, "formation_energy_eV": {"reaction": "2 SiH4(g) → Si2* + 4 H2(g)", "rev-vdW-DF2": -2.88, "r²SCAN+rVV10": -2.96, "optB88-vdW": -2.64, "RPBE": -2.07, "range": "0.89 eV, 34% of their mean size (0.32 eV without RPBE)", "signs": "agree"}, "formation_energy_per_atom_eV": {"rev-vdW-DF2": -1.44, "r²SCAN+rVV10": -1.48, "optB88-vdW": -1.32, "RPBE": -1.03}, "in_rev-vdW-DF2": {"bonded": "Si to 3 Rh (×2)", "bonds_to_the_slab_Å": {"Si1–Rh(s)": [2.31, 2.32, 2.38], "Si2–Rh(s)": [2.31, 2.32, 2.37]}, "own_bonds_Å": {"Si1–Si2": 2.89}, "bader_charge_e": 1.48, "bader_charges_e": {"Si1": 0.74, "Si2": 0.74}, "work_function_eV": {"clean": 5.43, "with_it": 5.25}, "d_band_centre_of_the_bonded_atoms_when_clean_eV": -1.77, "largest_move_of_a_slab_atom_Å": 0.11, "wavenumbers_cm-1": "171 195 209 213 320 322", "poses_and_their_eV_above_it_on_the_structures_mesh": [["Si to 3 Rh (×2)", 0.0], ["Si to 3 Rh (×2)", 0.12]], "structure_Å": "Si1 0.00 0.00 1.76; Si2 -1.44 2.50 1.75; Rh(s) 1.41 -0.69 0.07; Rh(s) 0.04 1.69 0.09; Rh(s) -1.42 -0.71 0.07; Rh(s) -1.35 4.08 0.07; Rh(s) -2.78 1.65 0.06"}, "doubts": ["Some of these results are doubtful; see the notes after them."], "notes_on_the_results": {"doubts": ["It has Si and Si 2.89 Å apart, well beyond a single bond, so they're neighbours with at most a weak bond, and parting them may be no more than a hop.", "In DFT 1 of its 3 starts didn't stay whole, and the lowest of those became 2 Si*, so this minimum may be a high and short-lived one, whose energy is no guide to how strongly the face binds it."]}, "run_times": ["a search for a fragment's poses with the learned potential PET-MAD (66 atoms): 115 s on 16 vCPUs (Intel Xeon).", "relaxations with a learned potential, and not DFT (66 atoms): 5 s on one shared H100.", "rev-vdW-DF2 relaxation of a slab, 4 runs (64 to 66 atoms): 27 to 135 s each on 16 vCPUs (AMD EPYC, Intel Xeon).", "rev-vdW-DF2 single point on a slab, with a search for lower electronic states, 3 runs (64 to 66 atoms): 21 to 287 s each on 16 vCPUs (AMD EPYC).", "r²SCAN+rVV10 single point on a slab, with a search for lower electronic states, 2 runs (64 to 66 atoms): 103 to 124 s each on 16 vCPUs (AMD EPYC).", "optB88-vdW single point on a slab, with a search for lower electronic states, 2 runs (64 to 66 atoms): 43 to 150 s each on 16 vCPUs (AMD EPYC, Intel Xeon).", "RPBE single point on a slab, with a search for lower electronic states, 2 runs (64 to 66 atoms): 26 to 190 s each on 16 vCPUs (AMD EPYC, Intel Xeon).", "rev-vdW-DF2 force constants of an adsorbate by finite differences in the DFT code (66 atoms): 129 s on 16 vCPUs (AMD EPYC)."]}